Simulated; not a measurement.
{"formula": "BaTe", "space_group": "Fm-3m", "property": "the gap and the moments in HISS, a hybrid with two range separations", "method": {"name": "a middle-range hybrid, starting from the crystal as relaxed in r²SCAN+rVV10", "program": "dft", "run_in": "HISS", "in_general": "HISS has exact exchange only at middle range (Lucero et al., 2012). Spin–orbit coupling and zero-point motion are left out. Allowing for those, in our tests it usually beat HSE06 in main-group semiconductors above 1.5 eV (tetrahedral ones mostly within 0.3), copper and silver halides, and wide-gap ionic crystals, though there it stays too narrow. Narrower gaps were too wide, and transition-metal oxides' by up to 3 eV. The DFT code gives the levels and the moments, and our own scripts find the band edges among them.", "caveats": ["Spin–orbit coupling, which is left out, may narrow this gap. In our tests on 257 tellurides, pooled over methods from PBE and r²SCAN to hybrids and G₀W₀, it took 0.2 eV off the gap in the median, and up to 0.6.", "The authors of HISS fitted its three parameters partly to the band gaps of a small set of solids, and this crystal may have been among them."]}, "notes": ["The DFT code calculated the crystal as relaxed in r²SCAN+rVV10, with no atom moved, in HISS, which has exact exchange only at middle range, on PBE: at most 36%, where two electrons are 0.8 Å apart, and none where they meet or are far apart."], "structure": {"cell": {"a": 7.016}, "sites": [["Ba", "4a", 0, 0, 0], ["Te", "4b", 0.5, 0.5, 0.5]], "relaxed_in": "r²SCAN+rVV10", "starting_structure": "a measured one from the Crystallography Open Database"}, "values": {"band_gap_by_HISS_in_eV": 2.53, "excess_of_the_least_direct_gap_over_the_band_gap_by_HISS_in_eV": 0.42}, "notes_on_the_results": {"notes": ["Band gap (HISS): 2.53 eV, indirect, from Γ to X. The least direct gap is 2.95 eV, at X. Spin–orbit coupling, which is left out, may narrow this gap. In our tests on 257 tellurides, pooled over methods from PBE and r²SCAN to hybrids and G₀W₀, it took 0.2 eV off the gap in the median, and up to 0.6. r²SCAN+rVV10's own gap is 1.91 eV, and its least direct gap is 2.28 eV."]}, "run_times": {"this_calculation": ["HISS single point with band energies (2 atoms, 5×5×5 k-mesh, bands at 1 k-point): 11 s on 16 vCPUs (Intel Xeon)."]}}